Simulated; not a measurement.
{"formula": "NiPtHfO6", "space_group": "P4_2nm", "property": "Bader charges", "method": {"name": "r²SCAN+U (U = 2.4 eV on Ni), with Bader's analysis of the density", "program": "our DFT code", "known_error": "In our tests on over 100 crystals, our DFT code's and VASP's mean charges of an element differed by 0.01 e in the median, and by about 0.3 e at most, in perchlorates, where our DFT code's match a calculation with all the electrons."}, "notes": ["A Bader charge is not an oxidation state: in a salt it's usually smaller, and in an alloy it also counts how the atoms share the space.", "Our own script averages the atoms' charges, and gives any maximum of the density on a bond between two like atoms of a non-metal or metalloid to those atoms.", "The values leave out spin–orbit coupling.", "The remaining notes are on the crystal's structure and ground state.", "With spin–orbit coupling a gap in r²SCAN+U is usually too narrow, so it needn't be nearer the real one than the gap without.", "The magnetic orders were compared without spin–orbit coupling, which is strong on Pt, and can change which is lowest.", "r²SCAN+U can choose the wrong magnetic order, or give one to a crystal that really has none."], "caution": "The crystal's structure or ground state is in some doubt; see the notes after the results.", "values": {"mean_charges_e": {"Ni": 1.45, "Pt": 1.99, "Hf": 2.74, "O": -1.03}, "mean_basin_volumes_Å3": {"Ni": 8.5, "Pt": 11.3, "Hf": 9.9, "O": 11.9}}, "structure": {"cell": {"a": 4.652, "c": 9.34}, "sites": [["Ni", "2a", 0, 0, 0], ["Pt", "2a", 0, 0, 0.3356], ["Hf", "2a", 0, 0, 0.6661], ["O", "4c", 0.1886, 0.1886, 0.1727], ["O", "4c", 0.1979, 0.1979, 0.4954], ["O", "4c", 0.2088, 0.2088, 0.8342]], "relaxed_in": "r²SCAN+U (U = 2.4 eV on Ni)", "starting_structure": "a calculated one from the Alexandria database"}, "ground_state": {"method": "r²SCAN+U", "program": "our DFT code", "energy_above_hull_meV_per_atom": 128, "magnetic_order": "antiferromagnetic"}, "notes_on_the_results": {"notes": ["The remaining notes are on the crystal's structure and ground state.", "The crystal has moments on Pt, which has no U, and in our tests on such compounds so narrow a gap in r²SCAN+U was typically a seventh of HSE06's."]}, "run_times": {"this_property": ["Our DFT code, r²SCAN+U single point with Bader charges (36 atoms, 243 k-points, spin-polarised): 2.1 min on 16 vCPUs (AMD EPYC)."]}}